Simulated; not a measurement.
{"material": "amorphous SiO₂/largely crystalline HfO₂ with an oxide layer of 75% Sr and 25% Nd", "family": "dipole layers between amorphous silica and largely crystalline hafnia", "design": {"dopant": "Nd", "codopant": "Sr", "share": 75}, "added_cations_1e14_per_cm2": {"Nd": 1.81, "Sr": 5.44}, "method": "Learned potentials made this structure. NEP89 quenched the two films, and PET-MAD relaxed them, and then, with every mass set to 25 u, melted the middle of the stack at 5000 K, held it at 3200 K for 4.5 ps, cooled it to 1400 K in 9 ps and then to 100 K, and relaxed it. r²SCAN in our DFT code at 500 eV (PAW, Γ point, dipole correction) then relaxed it for up to 12 steps, towards 0.12 eV/Å. Atoms tagged 0 stayed where the potentials put them, and those tagged 2 moved as one body. The undoped stacks' and crystalline oxides' values were calculated beforehand in our DFT code, with the same PAW files. A threshold shift is the vacuum step of a blank, which is the same stack with a layer of HfO₂, less this stack's. The learned potential is poor for open 4f shells, so it melted La in place of Nd, and only the DFT relaxation tells the two apart. There Nd is trivalent, with its 4f electrons held in the core, so their levels are left out of the gap.", "check_against_measurements": "This method missed its check: for six elements, differences between mean shifts were 0.32 V off, where 0.25 was allowed and predicting no change gives 0.44. That supports a large change's direction, and not its size. The other quantities are unchecked. No measured shift was compared for Nd. Measured with Sr alone, in other stacks: the most negative of five caps of unknown dose (Kirsch et al., Applied Physics Letters, 2008), whose shifts were 0.25 to 0.6 V in size (Sivasubramani et al., VLSI Symposium 2007).", "limits": "There is no silicon channel, gate metal or fixed charge, and the layer was put at the interface by hand. The potentials have no explicit long-range electrostatics. PET-MAD's energies favour large dipoles more than r²SCAN's do, so it probably exaggerates differences between layers. The slab's free faces can set its gap. The melt's height is fixed by an assumed volume for each oxide, which the added thickness mostly repeats.", "note": "This is one small glass. Its step scatters from glass to glass by 0.6 to 1.2 V, depending on the layer, so only the mean of many is a prediction. A state's shares are as our DFT code divides it among the atoms, and another division would give other shares.", "caution": "Some of these results are doubtful; see the notes after them.", "zero_of_the_shifts": "The blank only adds HfO₂ to HfO₂, which should shift nothing, yet its vacuum step lies 0.26 ± 0.05 V from that of the stack with no layer, for an unknown cause. So the zero of these shifts is unsure by about that much, and those from the blank were mostly more negative than the measured ones.", "threshold_shift_of_all_cells_V": {"mean": -0.955, "standard_error": 0.083, "cells": 128, "mean_from_the_stack_with_no_layer": -0.69}, "r2SCAN": {"vacuum_step_hafnia_less_silica_eV": 0.079, "slab_gap_eV": 3.889, "highest_filled_state_shares": {"Si": 0.0, "O": 0.96, "Hf": 0.04, "Sr": 0.0, "Nd": 0.0}, "lowest_empty_state_shares": {"Si": 0.13, "O": 0.66, "Hf": 0.04, "Sr": 0.11, "Nd": 0.06}, "threshold_shift_V": -1.475, "largest_force_left_eV_per_angstrom": 0.403, "dopants": {"Nd": {"effective_coordination_number": 6.34, "oxygen_bond_angstrom": 2.462, "share_of_its_oxygens_on_Si": 0.07, "share_of_its_oxygens_on_Hf": 1.0}, "Sr": {"effective_coordination_number": 5.07, "oxygen_bond_angstrom": 2.516, "share_of_its_oxygens_on_Si": 0.31, "share_of_its_oxygens_on_Hf": 0.77}}, "Si_O_Si_bridges": 45, "oxygens_on_one_Si": 6, "O_O_bonds": 0}, "structure_from_the_learned_potentials": {"cell_angstrom": [10.5, 10.5, 29.0], "elements": "Si O O Si O O O O O O O O O O Si O O O O Si O Si O Si O O O Si O O Si O Si Si O O O O O Si O O Si Si Si Si Si O O O O O O Si Si O O O Si Si Si Si O O O O O O Si Si O O O O Hf O O Hf Hf O O Hf O O O O O Hf Hf O O Hf Hf O O Hf O O O O O Hf O O O Hf Hf Hf O O Hf O O O Hf O O O O O O O O Hf O Hf Hf Hf Hf O O O O O O O O Hf Hf Hf Hf O O O O O Sr Sr Sr Nd O O O O Nd O Sr O O Sr Sr", "tags": "10011111001101001000000010101101100110010001010000011001001111001111100122122122222111111222112121112121222112121222112211221121211122121222111111111111111111111", "positions_angstrom": [[5.807, 5.843, 9.794], [6.033, 1.217, 6.271], [3.886, 8.082, 8.587], [2.344, 4.255, 13.036], [2.783, 1.886, 10.013], [0.066, 7.024, 11.683], [9.992, 0.518, 9.852], [6.602, 4.583, 10.493], [4.447, 2.524, 7.998], [1.002, 2.716, 5.234], [3.003, 2.956, 12.352], [7.514, 3.731, 15.954], [8.086, 0.843, 7.957], [1.396, 8.036, 9.672], [3.244, 1.565, 8.527], [6.092, 9.52, 7.803], [1.04, 4.671, 12.145], [9.304, 9.105, 8.006], [6.905, 5.936, 6.0], [1.547, 9.244, 5.838], [5.449, 5.414, 8.25], [9.769, 4.477, 8.467], [0.288, 3.91, 7.367], [2.596, 6.413, 5.961], [6.901, 1.551, 13.994], [10.462, 9.365, 5.559], [7.903, 9.617, 10.03], [6.982, 0.121, 6.973], [4.916, 7.487, 13.128], [3.464, 5.424, 12.939], [2.14, 1.703, 5.849], [8.946, 5.089, 11.575], [3.927, 6.773, 12.142], [4.805, 9.402, 8.774], [7.857, 9.764, 5.905], [8.828, 3.511, 9.437], [2.606, 7.729, 11.925], [8.753, 5.523, 7.777], [1.642, 5.239, 5.363], [2.506, 1.623, 11.591], [5.622, 3.816, 6.098], [9.032, 7.354, 5.942], [8.516, 5.862, 6.213], [8.347, 1.853, 13.295], [4.952, 2.414, 6.447], [10.294, 0.425, 11.433], [9.152, 8.893, 6.371], [4.192, 6.049, 5.942], [2.104, 0.169, 5.297], [2.278, 7.878, 5.256], [9.487, 4.816, 5.352], [0.852, 1.579, 11.818], [0.498, 9.473, 11.827], [5.515, 5.344, 6.614], [2.284, 7.912, 8.338], [5.354, 9.376, 10.311], [2.138, 6.531, 7.516], [2.01, 1.713, 7.485], [8.845, 10.308, 8.959], [1.207, 8.107, 11.256], [10.481, 5.451, 11.225], [8.055, 3.936, 10.834], [3.814, 0.082, 8.365], [1.738, 9.137, 7.442], [0.193, 5.231, 9.63], [9.074, 0.536, 12.51], [6.76, 7.175, 9.882], [3.067, 0.306, 12.225], [6.807, 8.621, 10.656], [0.465, 4.179, 5.777], [3.65, 2.209, 5.5], [4.492, 6.196, 10.698], [7.351, 10.013, 23.699], [2.103, 3.002, 23.717], [9.131, 10.067, 17.234], [2.103, 10.007, 23.704], [4.547, 6.499, 23.766], [4.087, 8.537, 19.655], [5.976, 3.002, 22.225], [9.791, 3.006, 23.763], [7.351, 3.01, 23.693], [0.73, 10.008, 22.233], [9.792, 6.51, 23.756], [2.353, 1.368, 17.52], [5.178, 1.329, 17.553], [5.374, 10.022, 15.433], [2.483, 7.672, 18.904], [2.732, 3.126, 16.273], [7.394, 8.535, 19.592], [2.103, 6.51, 23.715], [4.547, 2.997, 23.76], [0.733, 3.009, 22.242], [0.679, 4.643, 18.584], [0.149, 8.853, 17.623], [10.116, 4.757, 21.947], [6.247, 2.143, 15.914], [2.139, 8.255, 21.753], [3.344, 10.408, 19.63], [5.812, 9.929, 20.142], [9.436, 2.334, 14.398], [7.388, 8.257, 21.748], [0.397, 8.034, 19.382], [10.114, 8.258, 21.941], [0.692, 3.419, 16.685], [2.142, 4.76, 21.76], [8.646, 8.258, 23.33], [3.395, 1.25, 23.338], [4.91, 1.327, 19.528], [8.423, 10.216, 19.344], [7.389, 4.765, 21.744], [1.708, 1.226, 19.422], [4.546, 10.0, 23.763], [0.734, 9.994, 20.124], [9.792, 10.008, 23.756], [8.642, 1.257, 23.327], [7.386, 1.258, 21.741], [7.43, 8.579, 17.52], [10.136, 1.252, 17.875], [10.115, 1.261, 21.943], [4.859, 1.251, 21.942], [2.607, 4.639, 17.82], [3.365, 2.51, 19.686], [4.865, 4.754, 21.95], [3.395, 8.249, 23.339], [6.12, 2.847, 20.067], [5.906, 8.256, 16.209], [8.643, 4.757, 23.33], [3.656, 0.038, 16.583], [5.977, 10.003, 22.23], [0.579, 2.873, 20.014], [9.508, 9.884, 15.311], [0.74, 6.133, 20.1], [2.139, 1.262, 21.753], [4.863, 8.251, 21.948], [5.675, 7.086, 19.849], [7.352, 6.509, 23.709], [4.749, 3.535, 15.931], [0.733, 6.508, 22.238], [5.982, 6.504, 22.236], [3.398, 4.751, 23.343], [9.32, 2.754, 16.498], [4.59, 8.919, 17.758], [7.84, 1.325, 16.919], [0.3, 6.224, 17.466], [3.22, 1.418, 15.181], [2.44, 9.245, 15.724], [4.314, 4.738, 19.494], [8.793, 8.314, 13.672], [5.668, 5.375, 14.545], [2.351, 7.128, 16.62], [7.07, 8.67, 12.2], [7.979, 2.768, 11.947], [9.175, 3.943, 18.228], [7.285, 7.162, 15.211], [8.659, 2.004, 19.723], [8.949, 7.384, 19.425], [5.116, 10.003, 13.025], [4.637, 6.735, 16.191], [2.09, 4.079, 14.594], [1.118, 0.349, 14.392], [8.424, 6.14, 17.267]]}, "structure_after_r2SCAN": {"cell_angstrom": [10.5, 10.5, 29.0], "elements": "Si O O Si O O O O O O O O O O Si O O O O Si O Si O Si O O O Si O O Si O Si Si O O O O O Si O O Si Si Si Si Si O O O O O O Si Si O O O Si Si Si Si O O O O O O Si Si O O O O Hf O O Hf Hf O O Hf O O O O O Hf Hf O O Hf Hf O O Hf O O O O O Hf O O O Hf Hf Hf O O Hf O O O Hf O O O O O O O O Hf O Hf Hf Hf Hf O O O O O O O O Hf Hf Hf Hf O O O O O Sr Sr Sr Nd O O O O Nd O Sr O O Sr Sr", "tags": "10011111001101001000000010101101100110010001010000011001001111001111100122122122222111111222112121112121222112121222112211221121211122121222111111111111111111111", "positions_angstrom": [[5.91, 5.886, 9.747], [6.033, 1.217, 6.271], [3.886, 8.082, 8.587], [2.457, 4.004, 12.961], [2.691, 1.979, 9.958], [0.209, 6.813, 11.715], [10.116, 0.405, 9.779], [6.688, 4.634, 10.46], [4.447, 2.524, 7.998], [1.002, 2.716, 5.234], [3.06, 2.623, 12.396], [7.353, 2.957, 15.697], [8.086, 0.843, 7.957], [1.437, 7.946, 9.694], [3.244, 1.565, 8.527], [6.092, 9.52, 7.803], [1.119, 4.413, 12.12], [9.304, 9.105, 8.006], [6.905, 5.936, 6.0], [1.547, 9.244, 5.838], [5.449, 5.414, 8.25], [9.769, 4.477, 8.467], [0.288, 3.91, 7.367], [2.596, 6.413, 5.961], [6.714, 1.142, 13.626], [10.462, 9.365, 5.559], [7.919, 9.627, 10.025], [6.982, 0.121, 6.973], [4.858, 7.298, 13.364], [3.598, 5.132, 12.678], [2.14, 1.703, 5.849], [9.044, 4.892, 11.609], [4.021, 6.629, 12.192], [4.805, 9.402, 8.774], [7.857, 9.764, 5.905], [8.834, 3.469, 9.384], [2.689, 7.568, 11.966], [8.753, 5.523, 7.777], [1.642, 5.239, 5.363], [2.48, 1.418, 11.472], [5.622, 3.816, 6.098], [9.032, 7.354, 5.942], [8.516, 5.862, 6.213], [8.167, 1.532, 13.003], [4.952, 2.414, 6.447], [10.328, 0.246, 11.381], [9.152, 8.893, 6.371], [4.192, 6.049, 5.942], [2.104, 0.169, 5.297], [2.278, 7.878, 5.256], [9.487, 4.816, 5.352], [0.861, 1.389, 11.844], [0.493, 9.285, 11.82], [5.515, 5.344, 6.614], [2.284, 7.912, 8.338], [5.392, 9.346, 10.278], [2.138, 6.531, 7.516], [2.01, 1.713, 7.485], [8.866, 10.31, 8.954], [1.296, 7.969, 11.284], [10.58, 5.256, 11.234], [8.068, 3.853, 10.79], [3.814, 0.082, 8.365], [1.738, 9.137, 7.442], [0.235, 5.143, 9.632], [8.941, 0.335, 12.174], [6.869, 7.199, 9.669], [3.065, -0.001, 11.693], [6.838, 8.577, 10.565], [0.465, 4.179, 5.777], [3.65, 2.209, 5.5], [4.694, 6.319, 10.731], [7.229, 9.088, 23.114], [1.981, 2.077, 23.132], [8.85, 9.231, 16.738], [1.981, 9.082, 23.12], [4.425, 5.574, 23.181], [3.961, 7.58, 19.054], [5.854, 2.077, 21.64], [9.669, 2.081, 23.178], [7.229, 2.084, 23.108], [0.608, 9.082, 21.648], [9.67, 5.584, 23.172], [2.131, 0.429, 16.77], [5.122, 0.38, 17.25], [5.497, 9.354, 15.173], [2.329, 6.796, 18.292], [2.719, 2.354, 15.973], [7.208, 7.612, 18.964], [1.981, 5.584, 23.13], [4.425, 2.072, 23.176], [0.611, 2.083, 21.657], [0.612, 3.818, 18.192], [-0.11, 8.018, 16.982], [9.994, 3.832, 21.362], [6.039, 1.265, 15.667], [2.017, 7.33, 21.168], [3.175, 9.477, 18.628], [5.573, 8.988, 19.575], [9.271, 1.973, 14.074], [7.266, 7.331, 21.163], [0.261, 7.145, 18.713], [9.992, 7.333, 21.356], [0.648, 2.509, 16.137], [2.02, 3.834, 21.175], [8.524, 7.332, 22.745], [3.273, 0.324, 22.753], [4.668, 0.423, 19.146], [8.199, 9.328, 18.819], [7.267, 3.84, 21.159], [1.44, 0.312, 18.703], [4.424, 9.074, 23.178], [0.619, 9.069, 19.508], [9.67, 9.082, 23.171], [8.52, 0.332, 22.742], [7.264, 0.333, 21.156], [7.298, 7.702, 16.876], [10.049, 0.364, 17.439], [9.993, 0.335, 21.358], [4.737, 0.325, 21.357], [2.516, 3.836, 17.429], [3.132, 1.594, 18.981], [4.743, 3.828, 21.366], [3.273, 7.324, 22.754], [6.016, 1.902, 19.493], [5.761, 7.318, 15.416], [8.521, 3.832, 22.745], [3.708, -0.903, 16.311], [5.855, 9.078, 21.646], [0.422, 1.959, 19.454], [9.262, 9.313, 14.814], [0.587, 5.293, 19.566], [2.017, 0.337, 21.168], [4.741, 7.326, 21.363], [5.543, 6.157, 19.24], [7.23, 5.583, 23.124], [4.745, 2.805, 16.095], [0.611, 5.583, 21.654], [5.86, 5.578, 21.651], [3.276, 3.825, 22.758], [9.191, 2.002, 16.14], [4.56, 7.85, 17.169], [7.72, 0.595, 16.637], [0.276, 5.389, 16.985], [3.647, 0.748, 14.835], [2.5, 8.382, 15.27], [4.64, 3.794, 18.547], [8.751, 7.542, 13.317], [5.756, 4.245, 14.244], [2.383, 6.149, 16.089], [6.99, 8.408, 12.107], [7.795, 2.638, 11.803], [9.133, 3.16, 17.806], [7.241, 6.193, 14.64], [8.48, 1.101, 19.208], [8.8, 6.515, 18.826], [4.971, 9.859, 12.883], [4.643, 5.713, 15.717], [2.357, 3.925, 14.559], [1.003, -0.306, 14.58], [8.388, 5.31, 16.698]]}, "notes_on_the_results": {"known_limit": "Where our DFT code holds a lanthanide's 4f shell in the core, it uses pslibrary's PAW files with an added f projector. That projector was set by agreement with VASP, so a repeat in VASP isn't wholly independent. "}, "run_times": ["melt and quench of 2 cells with the learned potential PET-MAD, 64 runs (161 atoms): 1,930 to 5,712 s each on 4 vCPUs (AMD EPYC, Intel Xeon).", "r²SCAN relaxation in our DFT code, 128 runs (161 atoms): 146 to 1,354 s each on 16 vCPUs (AMD EPYC, Intel Xeon).", "HSE06 single point in our DFT code, 4 runs (161 atoms): 535 to 1,103 s each on 16 vCPUs (AMD EPYC, Intel Xeon)."]}